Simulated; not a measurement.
{"formula": "ScNiB4", "space_group": "I4/mmm", "property": "optical response and colour of a metal", "method": {"name": "r²SCAN", "program": "dft", "known_error": "In our tests on 21 metals, its reflectance near 633 nm missed the measured one by 4 percentage points in the median, but by 19 to 28 in copper, TiN and AuAl₂, and in an earlier test by 38 in VN."}, "notes": ["The spectrum is that of independent particles, without local fields or spin–orbit coupling. The free electrons' damping isn't calculated, but taken as 0.1 eV. The transitions between bands are smeared by 0.1 eV, and their lifetimes, which would smooth peaks and dips, are left out.", "A reflectance is a flat surface's at normal incidence, and the colour is that of its mirror reflection in daylight. They and ε are means over polarisations. The film is free-standing and has that mean ε, and the sunlight is AM1.5G. The sphere is far smaller than the wavelength, and a value for a range is a mean over photon energy.", "The lowest plasmon is taken as the first energy at which ε₁ rises through zero with an ε₂ under 2, or under 5 if that zero is sharp. The strongest peak of energy loss can lie far higher. Over 8 eV ε₁ often grazes zero, so the plasmon can be many eV wide, and another zero could have counted. Its energy hasn't been tested against measurement."], "caution": "The crystal's structure or ground state is in some doubt; see the notes after the results.", "values": {"unscreened_plasma_energy_of_free_electrons_eV": 2.74, "polarisation_of_plasmon_and_onset": "none, as they are those of the mean ε", "lowest_plasmon_eV": 21.08, "interband_onset_eV": null, "reflectance_percent": {"450 nm": 44, "550 nm": 48, "633 nm": 52, "650 nm": 51}, "permittivity_at_633_nm": {"ε1": 2.1, "ε2": 20}, "interband_ε2": {"0.5 eV": 49, "0.75 eV": 39, "1 eV": 25, "1.25 eV": 23, "1.5 eV": 20, "2 eV": 19, "3 eV": 12, "5 eV": 7.4}, "colour_CIELAB": {"L*": 75, "a*": 1, "b*": 4, "C*": 4}, "sunlight_absorbed_by_an_opaque_piece_percent": 48, "daylight_through_a_10_nm_film_percent": 27, "width_of_hyperbolic_range_eV": 0.0, "absorption_of_a_small_sphere_in_water_um2_per_um3": {"400 to 700 nm": 16, "700 to 1350 nm": 5.9}, "mean_interband_ε2_from_800_to_2500_nm": 30}, "structure": {"cell": {"a": 7.33, "c": 8.355}, "sites": [["Sc", "4d", 0, 0.5, 0.25], ["Sc", "4e", 0, 0, 0.3011], ["Ni", "8i", 0.2286, 0, 0], ["B", "16l", 0.2243, 0.3888, 0], ["B", "16m", 0.2311, 0.2311, 0.154]], "relaxed_in": "r²SCAN", "starting_structure": "a guess, made by putting other elements into another crystal's structure, and relaxing or resizing it with learned potentials"}, "ground_state": {"method": "r²SCAN", "program": "dft", "energy_above_hull_meV_per_atom": 74, "magnetic_order": "none"}, "notes_on_the_results": {"notes": ["The free electrons' plasma energy is 2.74 eV (2.7 across c and 2.8 along c). The mean ε₁ first rises through zero at 0.57 eV, but with an ε₂ of 51 that is too damped to count as a plasmon. The lowest zero that is sharp, or has little loss, is the plasmon at 21.08 eV.", "The mean ε₂ of the transitions between bands is already over 1 at 0.3 eV, the lowest energy that is looked at, so no onset is given. A clear window, in which it stays under 1 just above the plasmon, is looked for only where the plasmon lies under 5 eV.", "At 633 nm, depending on the polarisation, it reflects 54% across c and 47% along c, a contrast of 7 points.", "The absorption of a small sphere of it in water has no strong, clear peak between 0.5 and 5 eV, but rises to 59 μm² per μm³ by 5 eV. The sphere's plasmon needs ε₁ near −3.5 and a small ε₂.", "From 5.28 eV to 6.13 eV, ε₁ is negative for one polarisation and positive for another, and that is the widest of several such stretches. But to count as hyperbolic it has to be larger in size than ε₂ in both, and no such range is 0.05 eV wide. Within that stretch it comes nearest at 5.67 eV, where ε is −1.1 + 6.6i across c and 1.0 + 6.1i along c.", "The remaining notes are on the crystal's structure and ground state.", "The crystal lies 74 meV per atom above another structure of this formula, one from the Materials Project in space group Pbam."]}, "run_times": {"this_property": ["r²SCAN single point with independent-particle optics (24 atoms, 7×7×7 k-mesh, 202 bands, k·p interpolation between the k-points): 53 s on 16 vCPUs (Intel Xeon)."]}}